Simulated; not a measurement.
{"formula": "NaBaLaH6", "space_group": "P3", "property": "Bader charges", "method": {"name": "r²SCAN, with Bader's analysis of the density", "program": "our DFT code", "known_error": "In our tests on over 100 crystals, our DFT code's and VASP's mean charges of an element differed by 0.01 e in the median, and by about 0.3 e at most, in perchlorates, where our DFT code's match a calculation with all the electrons."}, "notes": ["A Bader charge is not an oxidation state: in a salt it's usually smaller, and in an alloy it also counts how the atoms share the space.", "Our own script averages the atoms' charges, and gives any maximum of the density on a bond between two like atoms of a non-metal or metalloid to those atoms.", "The remaining notes are on the crystal's structure and ground state.", "The gap in r²SCAN is typically 20 to 30% too narrow, by our tests."], "values": {"mean_charges_e": {"Na": 0.85, "Ba": 1.43, "La": 1.86, "H": -0.69}, "mean_basin_volumes_Å3": {"Na": 10.6, "Ba": 26.2, "La": 21.9, "H": 13.0}}, "structure": {"cell": {"a": 6.298, "c": 3.982}, "sites": [["Na", "1a", 0, 0, 0], ["Ba", "1b", "1/3", "2/3", 0.2386], ["La", "1c", "2/3", "1/3", 0.719], ["H", "3d", 0.0588, 0.6898, 0.7375], ["H", "3d", 0.4088, 0.1242, 0.2125]], "relaxed_in": "r²SCAN", "starting_structure": "a calculated one, made by putting other elements into a structure from the Materials Project or the Crystallography Open Database and relaxing it with the learned potential PET-OMat"}, "ground_state": {"method": "r²SCAN", "program": "our DFT code", "energy_above_hull_meV_per_atom": 25, "magnetic_order": "none"}, "run_times": {"this_property": ["Our DFT code, r²SCAN single point with Bader charges (9 atoms, 288 k-points): 19 s on 4 vCPUs (Intel Xeon)."]}}